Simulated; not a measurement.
{"formula": "La4Pd5Cu2", "space_group": "P2/m", "property": "relaxed structure and formation energy", "method": {"name": "r²SCAN", "program": "dft", "known_error": "On alloys and other crystals with few anions or none in our tests, it missed measured formation enthalpies by 0.05 eV per atom and volumes by 1.5% on average. Its competing phases and elements may have used any of our builds. Put on one zero, their energies agreed within 0.13 meV per atom in nine of ten, but about one magnetic run in fifty ended in another state."}, "notes": ["A learned potential took the relaxation's first steps, and DFT finished it. No distortion of lower symmetry was looked for, except any that an order of spins or orbitals brings, so the crystal may be unstable against one.", "The hull is built from a list of measured and predicted phases of these elements, in the same method. Most of those were relaxed by a learned potential and then loosely by DFT, which in a few left the potential's cell as it was.", "In our tests the cohesive energies of 22 transition metals missed by 0.4 eV per atom on average, and a compound carries its elements' errors in proportion.", "The states at the Fermi level are averaged over about 0.1 eV.", "A label such as La1 counts that element's sites, in the structure's order.", "The formation energy is relative to double hcp La, fcc Pd (ferromagnetic in r²SCAN, unlike the real metal; the moments lower that metal by about 10 meV per Pd atom) and fcc Cu.", "Our list of phases has no other structure of this formula, so none was compared."], "values": {"formation_energy_eV_per_atom": -0.694, "energy_above_hull_meV_per_atom": 20, "cohesive_energy_eV_per_atom": 4.7, "band_gap_eV": 0.0, "states_at_fermi_level_per_eV_per_atom": 0.5, "unenhanced_sommerfeld_coefficient_mJ_per_K2_per_mol_of_atoms": 1.18, "density_g_per_cm3": 8.27, "volume_Å3_per_atom": 22.18, "magnetic_order": "none", "dimensions_of_bonding": 3, "is_polar": false, "nearest_neighbours_Å": {"Cu–Cu": 2.39, "Pd–Cu": 2.59, "Pd–Pd": 2.86, "La–Pd": 2.94}, "neighbours": {"La1": "6 Pd (2 at 2.98, 2 at 3.01 and 2 at 3.38 Å), 4 Cu (2 at 3.18 and 2 at 3.20 Å) and 3 La (1 at 4.00 and 2 at 4.03 Å)", "La2": "8 Pd at 2.94 to 3.36 Å, 2 Cu at 3.12 Å and 3 La (1 at 4.02 and 2 at 4.03 Å)", "Pd1": "4 Pd (2 at 2.86 and 2 at 2.87 Å) and 4 La at 2.94 Å", "Pd2": "1 Cu at 2.59 Å, 2 Pd at 2.86 and 2.88 Å and 6 La (2 at 2.98, 2 at 3.07 and 2 at 3.38 Å)", "Pd3": "1 Cu at 2.59 Å, 2 Pd at 2.87 and 2.93 Å and 6 La (2 at 3.01, 2 at 3.03 and 2 at 3.36 Å)", "Cu": "1 Cu at 2.39 Å, 2 Pd at 2.59 Å and 6 La (2 at 3.12, 2 at 3.18 and 2 at 3.20 Å)"}, "lowest_mixture_of_other_formulas": [{"formula": "La3Pd5", "space_group": "Fdd2", "share_of_atoms": 0.364, "formation_energy_eV_per_atom": -0.879, "structure_is_by_analogy": true}, {"formula": "LaPd", "space_group": "Cmcm", "share_of_atoms": 0.364, "formation_energy_eV_per_atom": -0.844, "structure_is_from": "the Materials Project"}, {"formula": "LaPdCu4", "space_group": "Cmmm", "share_of_atoms": 0.273, "formation_energy_eV_per_atom": -0.319, "structure_is_from": "our own calculations"}], "energy_above_that_mixture_meV_per_atom": 20}, "structure": {"cell": {"a": 7.229, "b": 4.025, "c": 8.387, "beta": 90.58}, "sites": [["La", "2m", 0.238, 0, 0.6236], ["La", "2m", 0.2624, 0, 0.1229], ["Pd", "1b", 0, 0.5, 0], ["Pd", "2n", 0.0613, 0.5, 0.337], ["Pd", "2n", 0.365, 0.5, 0.8687], ["Cu", "2n", 0.4179, 0.5, 0.3753]], "relaxed_in": "r²SCAN", "before_relaxation": {"source": "a calculated one from the Alexandria database", "space_group": "P2/m", "cell": {"a": 7.316, "b": 4.01, "c": 8.47, "beta": 90.57}, "sites": [["La", "2m", 0.2373, 0, 0.6233], ["La", "2m", 0.2636, 0, 0.1235], ["Pd", "1b", 0, 0.5, 0], ["Pd", "2n", 0.062, 0.5, 0.3379], ["Pd", "2n", 0.3649, 0.5, 0.8697], ["Cu", "2n", 0.4189, 0.5, 0.3745]]}}, "notes_on_the_results": {"notes": ["The relaxed crystal is itself among the listed phases, one from Alexandria.", "No lower state came from starting with parallel or opposed spins."]}, "run_times": {"relaxation_and_ground_state": ["The learned potential PET-MAD, first guess at the structure, which DFT may not use (11 atoms): 12 s on 4 vCPUs (AMD EPYC).", "r²SCAN single point, 4 runs (11 atoms): from 18 s (140 k-points, light settings) to 22 s (40 k-points, spin-polarised) on 4 vCPUs (AMD EPYC), summing to 79 s.", "r²SCAN single point, 9 runs: from 10 s (11 atoms, 140 k-points, spin-polarised, light settings) to 28 s (22 atoms, 96 k-points, spin-polarised, light settings) on 16 vCPUs (AMD EPYC), summing to 2.4 min.", "r²SCAN relaxation, 2 runs (11 atoms): 20 s (168 k-points, 5 steps) and 30 s (360 k-points, 6 steps) on 16 vCPUs (AMD EPYC).", "r²SCAN single point with band energies (11 atoms, 192 k-points, bands at 261 k-points): 21 s on 16 vCPUs (AMD EPYC).", "Together these used 63 vCPU-minutes."]}}